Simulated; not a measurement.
{"property": "binding energies and charge levels of a defect pair", "host": "wurtzite GaN", "formula": "GaN", "space_group": "P6_3mc", "defect": "P on a site of N next to an interstitial Ga", "symbol": "P_N–Ga_i", "method": "The defects' values and the gaps are calculated by DFT, and not measured. The main ones are the hybrid HSE06's, with r²SCAN's beside them where those were obtained. The program is the DFT code, a plane-wave PAW code, at 420 eV, with one mean-value k-point in each supercell. In every functional the cell is held at r²SCAN's lattice, and the host's sites and the distances between them are r²SCAN's. At each charge r²SCAN relaxed many starts in the small cell (sites, bonds made or broken, spins and random moves), and the best of those in the main cell. HSE06 then relaxed the best few at the charges that might be stable, with further starts where a carrier might settle on one atom. Charged cells have Kumagai and Oba's correction (Phys. Rev. B 89, 195205), by our own code, with the static permittivity. Band edges are the perfect crystal's in the same functional, a hybrid's from a coarse mesh plus r²SCAN's change to a fine one, and they aren't shifted to the measured gap. As a check of the size, r²SCAN's lowest structures were relaxed again in the large cell. There is no spin–orbit coupling, dispersion term or vibrational energy. Each run's spin is collinear and fixed. Open shells with no net spin were tried only on dangling bonds in a covalent crystal, or where some moments had turned over by themselves. Holes on separate anions were mostly tried only with parallel spins, so their net spin is undecided.", "known_error": "Against 60 measured levels of pairs, most of them in Si and none a deep one in an oxide, this method's HSE06 missed by 0.09 eV on average and by at most 0.42, so close levels or spins may be in the wrong order, and 14 of the 60 came out metastable or at or beyond a band's edge. Against 18 measured binding energies HSE06 missed by 0.21 eV on average and by at most 0.74, nearly always binding too strongly. Other functionals' values weren't checked against measurements. Levels in wide-gap oxides and nitrides are probably less sure, since they move with the share of exact exchange. The large cell moved about 95% of r²SCAN's levels and bindings by 0.09 eV or less, though it tends to move a layered host's further. Searching 61 defects again, with three times the random moves, found a lower state in HSE06 for 5 of them, by 0.2 to 0.5 eV, and at 7 of 183 stable charges.", "definitions": "The two parts are nearest neighbours of their kinds of site, and an interstitial lies beside its partner or on an atom beside it. A binding energy is the separate parts' energy less the pair's, so it's positive where they attract. At a fixed charge the parts share it in the cheapest way that their counted states allow, which may leave a hole (h⁺) or an electron (e⁻) to the crystal. At a given Fermi level each has its own stable charge, and electrons come and go at that level. A neutral defect is the lowest of its neutral state and its charged ones with their carriers given to the crystal, at the band's edge or self-trapped. Each charge has the lowest sites, shape and spin that were found for it, so a level may join states on unlike sites. Levels are thermodynamic. Stable charges, structures and unlabelled values are HSE06's. A level at or just beyond an edge is of a localised state, and may lie inside the real gap, above all where HSE06's is too narrow. Another functional's values are for the same charges, from its own valence band, and may lie outside its own gap. They're left out where no such state was obtained in it, or its lowest isn't counted. A state isn't counted if a carrier has over 30% of its weight spread on the far half of the atoms, so shallow, hydrogen-like levels are missing, and such a donor or acceptor shows as charged across the gap. Nor is one in which the host breaks down at an extreme charge, by joining its anions with more holes than the parts bring or by further atoms leaving their sites, though most that have a milder charge's shape do count, as do most pairs with v_O at +2. Such states weren't searched in full. A state's energy is its cell's less the perfect cell's, with its electrons exchanged at the valence band's top and no reservoir for its atoms. Its nearest atoms are in Å from its middle. An atom's moment is the spin in its share of the cell, which can be a neighbour's dangling bond's. A small v is a vacancy.", "notes_with_values_in_HSE06_unless_they_name_another_method": [], "band_gap_eV": {"HSE06": 3.2, "r2SCAN": 2.35}, "binding_energies": {"at_fixed_charge": [{"reaction": "P_N(0) + Ga_i(+3) → P_N–Ga_i(+3)", "binding_eV": {"HSE06": 0.58, "r2SCAN": 0.57, "r2SCAN_in_the_large_cell": 0.62}}, {"reaction": "P_N(0) + Ga_i(+1) → P_N–Ga_i(+1)", "binding_eV": {"HSE06": 0.63, "r2SCAN": 0.63, "r2SCAN_in_the_large_cell": 0.65}}], "by_fermi_level_in_HSE06": [{"fermi_level": "the valence band's top", "reaction": "P_N(+1) + Ga_i(+3) + e⁻ → P_N–Ga_i(+3)", "binding_eV": {"HSE06": 0.42}}, {"fermi_level": "mid-gap", "reaction": "P_N(0) + Ga_i(+3) → P_N–Ga_i(+3)", "binding_eV": {"HSE06": 0.58}}, {"fermi_level": "the conduction band's bottom", "reaction": "P_N(0) + Ga_i(+1) → P_N–Ga_i(+1)", "binding_eV": {"HSE06": 0.63}}], "between_neutral_defects_in_HSE06": {"binding_eV": {"HSE06": 0.63}, "with_their_carriers_in_the_crystal": ["P_N–Ga_i(+1)", "Ga_i(+1)"]}}, "stable_charges_in_HSE06": [3, 1], "charge_transition_levels": [{"transition": "(+3/+1)", "above_valence_band_eV": {"HSE06": 1.97, "r2SCAN": 1.39, "r2SCAN_in_the_large_cell": 1.4}, "below_conduction_band_in_HSE06_eV": 1.22}], "levels_of_metastable_charges_between": [{"transition": "(+3/+2)", "above_valence_band_eV": {"HSE06": 2.09, "r2SCAN": 1.45}, "below_conduction_band_in_HSE06_eV": 1.1}, {"transition": "(+2/+1)", "above_valence_band_eV": {"HSE06": 1.86, "r2SCAN": 1.33}, "below_conduction_band_in_HSE06_eV": 1.34}], "parts_alone": {"P_N": {"stable_charges_in_HSE06": [1, 0], "charge_transition_levels": [{"transition": "(+1/0)", "above_valence_band_eV": {"HSE06": 0.16, "r2SCAN": -0.08, "r2SCAN_in_the_large_cell": -0.07}, "below_conduction_band_in_HSE06_eV": 3.04}]}, "Ga_i": {"stable_charges_in_HSE06": [3, 2, 1], "charge_transition_levels": [{"transition": "(+3/+2)", "above_valence_band_eV": {"HSE06": 1.97, "r2SCAN": 1.33, "r2SCAN_in_the_large_cell": 1.33}, "below_conduction_band_in_HSE06_eV": 1.23}, {"transition": "(+2/+1)", "above_valence_band_eV": {"HSE06": 2.02, "r2SCAN": 1.51, "r2SCAN_in_the_large_cell": 1.51}, "below_conduction_band_in_HSE06_eV": 1.17}]}}, "states": [{"method": "HSE06", "charge": 3, "stable_for_fermi_levels_eV": [0.0, 1.97], "net_spin_μB": 0, "structure": "One Ga lies between the sites, with 3 N at 1.95 to 1.97 Å, 1 P at 2.43 Å and 6 Ga at 2.44 to 2.61 Å. One P lies on a 4-fold site of N, with 5 Ga at 2.25 to 2.43 Å. Those two atoms are 2.43 Å apart.", "energy_eV": {"HSE06": -4152.911}, "of_which_Kumagai_Oba_correction_eV": 2.044, "nearest_atoms": ["Ga -0.73 -0.42 0.87", "P 0.73 0.42 -0.87", "N 0.71 -1.42 1.73", "N -0.88 1.32 1.73", "N -2.30 -1.33 1.64", "Ga 2.58 1.48 -0.14", "Ga 0.74 0.43 -3.15", "Ga 0.90 -1.79 -0.33", "Ga -1.11 1.67 -0.32", "Ga -2.56 -1.47 -0.43", "Ga 0.94 0.54 2.49", "Ga -0.83 -2.48 2.48", "Ga -2.57 0.52 2.48", "N -0.86 -2.37 -0.89", "N -2.50 0.45 -0.89"], "next_state_found": {"method": "HSE06", "higher_by_eV": {"HSE06": 0.23}, "net_spin_μB": 0, "structure": "One Ga lies between the sites, with 3 N at 1.93 to 2.30 Å, 1 P at 2.23 Å and 6 Ga at 2.40 to 2.71 Å. One P lies on a 4-fold site of N, with 5 Ga at 2.23 to 2.33 Å. Those two atoms are 2.23 Å apart."}}, {"method": "HSE06", "charge": 2, "stable_for_fermi_levels_eV": null, "net_spin_μB": 1, "structure": "One Ga lies between the sites, with 2 N at 1.89 to 2.02 Å, 1 P at 2.26 Å and 5 Ga at 2.40 to 2.67 Å. One P lies on a 4-fold site of N, with 5 Ga at 2.24 to 2.31 Å. Those two atoms are 2.26 Å apart. Of the host's other atoms, these have drawn apart: Ga–N from 1.95 to 2.81 Å. Its largest moments, in μB, are 0.30 on Ga, 0.12 on N and 0.12 on N.", "energy_eV": {"HSE06": -4150.819}, "of_which_Kumagai_Oba_correction_eV": 1.028}, {"method": "HSE06", "charge": 1, "stable_for_fermi_levels_eV": [1.97, 3.2], "net_spin_μB": 0, "structure": "One Ga lies between the sites, with 2 N at 1.89 to 2.17 Å, 4 Ga at 2.25 to 2.62 Å and 1 P at 2.32 Å. One P lies on a 4-fold site of N, with 5 Ga at 2.24 to 2.32 Å. Those two atoms are 2.32 Å apart. Of the host's other atoms, these have drawn apart: Ga–N from 1.95 to 3.28 Å.", "energy_eV": {"HSE06": -4148.961}, "of_which_Kumagai_Oba_correction_eV": 0.359, "nearest_atoms": ["Ga -1.06 -0.37 -0.29", "P 1.06 0.37 0.29", "N -2.18 0.26 1.09", "N -0.65 -2.42 0.31", "Ga 2.90 1.38 1.09", "Ga -2.10 0.26 -2.19", "Ga 1.06 -1.75 1.08", "Ga 1.06 0.34 -2.00", "Ga -0.68 1.50 1.32", "Ga -2.33 -1.72 1.28", "Ga -0.59 -2.48 -1.77"], "next_state_found": {"method": "HSE06", "higher_by_eV": {"HSE06": 0.07}, "net_spin_μB": 0, "structure": "One Ga lies between the sites, with 2 N at 1.89 to 2.19 Å, 4 Ga at 2.25 to 2.63 Å and 1 P at 2.31 Å. One P lies on a 4-fold site of N, with 5 Ga at 2.23 to 2.31 Å. Those two atoms are 2.31 Å apart. Of the host's other atoms, these have drawn apart: Ga–N from 1.95 to 3.28 Å."}}, {"method": "HSE06", "charge": 0, "stable_for_fermi_levels_eV": null, "net_spin_μB": 1, "structure": "One P lies on a 4-fold site of N, with 5 Ga at 2.23 to 2.40 Å. One Ga lies between the sites, with 1 N at 1.89 Å, 3 Ga at 2.17 to 2.50 Å and 1 P at 2.40 Å. Those two atoms are 2.40 Å apart. Of the host's other atoms, these have drawn apart: N–Ga from 1.95 to 3.45 Å. Its largest moments, in μB, are 0.35 on Ga and 0.10 on N.", "energy_eV": {"HSE06": -4145.48}, "of_which_Kumagai_Oba_correction_eV": 0}, {"method": "HSE06", "charge": -1, "stable_for_fermi_levels_eV": null, "net_spin_μB": 0, "structure": "One P lies on a 4-fold site of N, with 5 Ga at 2.21 to 2.41 Å. One Ga lies between the sites, with 2 N at 1.97 to 2.47 Å, 5 Ga at 2.19 to 2.62 Å and 1 P at 2.41 Å. Those two atoms are 2.41 Å apart. Of the host's other atoms, these have drawn apart: N–Ga from 1.95 to 3.30 Å.", "energy_eV": {"HSE06": -4141.842}, "of_which_Kumagai_Oba_correction_eV": -0.032}], "search": {"charges_tried": [-1, 0, 1, 2, 3, 4, 5], "r2SCAN_relaxations_in_the_small_cell": 422, "r2SCAN_relaxations_in_the_main_cell": 52, "HSE06_relaxations": 18}, "host_crystal": {"lattice": "relaxed in r²SCAN", "primitive_cell_Å": ["3.1830 0.0000 0.0000", "-1.5915 2.7566 0.0000", "0.0000 0.0000 5.1833"], "atoms_Å": ["Ga 0.0000 1.8377 0.0001", "Ga 1.5915 0.9189 2.5917", "N 0.0000 1.8377 1.9530", "N 1.5915 0.9189 4.5447"], "static_permittivity_in_r2SCAN_xx_yy_zz": [9.6, 9.6, 10.6], "supercells": {"small": {"atoms": 72, "nearest_image_Å": 9.9}, "main": {"atoms": 156, "nearest_image_Å": 12.6, "matrix": [[3, -1, 1], [-2, -3, 2], [1, -2, -2]], "k_point": [0.23, 0.27, 0.25]}, "large": {"atoms": 312, "nearest_image_Å": 16.4}}}, "run_times": ["search of many r²SCAN relaxations, four at a time, in the small cell, 11 runs (72 to 73 atoms): 752 to 1,672 s each on 16 vCPUs (AMD EPYC).", "r²SCAN relaxation, in the main cell, 53 runs: 49 to 311 s each on 8 vCPUs (AMD EPYC, Intel Xeon).", "HSE06 band edges, in the primitive cell (4 atoms): 11 s on 32 vCPUs (AMD EPYC).", "r²SCAN band edges, in the primitive cell, 2 runs (4 atoms): 6 to 9 s each on 32 vCPUs (AMD EPYC).", "HSE06 relaxation, in the main cell, 19 runs: 6 to 14 s each on one H100.", "r²SCAN relaxation, in the large cell: 58 s on 32 vCPUs (AMD EPYC).", "r²SCAN relaxation, in the large cell, 2 runs: 6 to 7 s each on one H100."]}